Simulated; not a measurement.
{"conductor": "Al (fcc)", "boundary": "Σ3 (112)[1-10] symmetric tilt boundary", "disorientation_deg": 60.0, "guest": "Cu", "series": ["The resistance that guests add to the Σ3 (112)[1-10] symmetric tilt boundary of Al (fcc)", "The resistance that Cu adds to conductors' grain boundaries"], "method": "Landauer transmission at zero bias between two semi-infinite perfect crystals, from plane-wave PAW DFT in our DFT code, in r²SCAN, PBEsol and LAK (the meta-GGA of Lebeda, Aschebrock and Kümmel), all on one structure. The junction's potential comes from a slab of 60 atoms, with about 15 Å or more of each crystal, k-points that span 38 Å or more, a Gaussian smearing of 0.1 eV and no search for lower electronic states. Each crystal's potential comes from a bulk run of its own. The plane waves fade out smoothly around 450 eV in r²SCAN, 360 eV in PBEsol and 570 eV in LAK. The conductance per area, G, is averaged over the electrons' energies at 300 K, with the atoms at rest, and is summed over 1,757 inequivalent k-points in r²SCAN, which the program refined. With G₁ and G₂ the perfect crystals' ballistic conductances, the specific resistance is 1/G − (1/G₁ + 1/G₂)/2, a formula that takes the arriving electrons' directions to be randomised. 1 fΩ m² is 10⁻¹⁵ Ω m². Those sizes and methods are of the cell with 5.12 guests per nm². The clean boundary has the same cutoffs, in its own repeat.", "structure_found_by": "The clean boundary is flat, ordered and at 0 K. 2,424 trials on interatomic potentials, ranked by the learned potential PET-MAD, proposed its forms. r²SCAN relaxed the best in a periodic bicrystal, whose boundaries are about 13 Å apart, and this is the lowest that ended soundly, or the simplest that ties with it. It was then set between two perfect crystals at r²SCAN's lattice, which were held at the offset of that bicrystal's grains, and r²SCAN relaxed the 20 Å between them again, in a slab with about 7 Å or more of each. At 1.28 guests per nm², a learned potential proposed the guest's sites, r²SCAN relaxed 7 of them, and the lowest sound one was taken. Each denser cell starts from that site in a smaller repeat, with no new search, so it needn't be the lowest form at its coverage, and whether it would form wasn't calculated. Every cell was relaxed as a bicrystal with guests at one of its two boundaries, whose grains could part and slide, and then between perfect crystals as the clean one was. The guests are an ordered array, and not a random one. The dilute guest had no moment over 0.1 μB, so no cell has spin.", "tests": "On 15 ordered grain boundaries in 11 conductors, 25 Å of each crystal in the slab changed the resistance by at most 0.5%. Relaxing a region about 10 Å thicker around each of those boundaries changed its resistance by at most 2%. As a second code, SIESTA with TBtrans repeated 200 of our smaller ordered boundaries in PBEsol, on the same structures and by the same formula. Of those, 95 had a guest, and 183 were drawn at random. It gave no result on 2 more. Our DFT code's whole resistance differed from SIESTA's by a median 1.3%, and by at most 20%. In seven null tests, in which the guest was the host's own atom in a shaken supercell, the resistance came within 1.5% of the clean boundary's, and our margin for a real change is twice that. Without the refined run, what the guests add in the main method moved by a median 0.2% of the clean boundary's resistance, and by at most 3%, in 51 cells of 19 cases. A null test at copper's coherent twin was then 3.6% off, so without that run the margin is 7% at a boundary that reflects under a tenth.", "lab_check": "We found no usable measurement of what a known amount of an impurity adds to a boundary's resistance. On elemental metals' clean boundaries this method missed its lab check, as in earlier studies, since real polycrystals resisted up to several times as much.", "the_dilute_site": {"about": "In r²SCAN, PBEsol and RPBE, on r²SCAN's structures, scaled to each method's lattice, at a fixed length and at 0 K. A negative energy favours the boundary over the guest's lowest site in the bulk. In 20 tests, twice the area moved such an energy by about 0.04 eV on average (3 to 6% of the mean size), and by 0.2 eV at most. The lab check above isn't of these energies.", "sort": "in place of Al", "distance_from_the_boundary's_plane_A": 1.69, "segregation_energy_eV": {"r²SCAN": -0.24, "PBEsol": -0.26, "RPBE": -0.2}}, "by_coverage": [{"guests_per_nm2": 1.28, "guests'_spacing_along_their_rows_and_between_those_A": [8.9, 8.7], "doubts": ["Some of these results are doubtful; see the notes after them."], "results": {"r²SCAN": {"specific_resistance_fOhm_m2": 0.311, "conductance_per_fOhm_m2": 0.9836, "perfect_crystal's_ballistic_conductance_per_fOhm_m2": 1.42, "percent_of_channels_reflected": 30.6, "program's_estimate_of_the_k_sum's_error_in_the_conductance_percent": 0.7}, "PBEsol": {"specific_resistance_fOhm_m2": 0.28, "conductance_per_fOhm_m2": 1.053, "perfect_crystal's_ballistic_conductance_per_fOhm_m2": 1.49, "percent_of_channels_reflected": 29.5, "program's_estimate_of_the_k_sum's_error_in_the_conductance_percent": 0.7}, "LAK": {"specific_resistance_fOhm_m2": 0.319, "conductance_per_fOhm_m2": 0.9629, "perfect_crystal's_ballistic_conductance_per_fOhm_m2": 1.39, "percent_of_channels_reflected": 30.7, "program's_estimate_of_the_k_sum's_error_in_the_conductance_percent": 0.7}}, "clean_boundary's_specific_resistance_fOhm_m2": {"r²SCAN": 0.339, "PBEsol": 0.296, "LAK": 0.351}, "added_resistance_fOhm_m2": {"r²SCAN": -0.028, "PBEsol": -0.016, "LAK": -0.032}, "added_as_percent_of_the_clean": {"r²SCAN": -8, "PBEsol": -5, "LAK": -9}, "agreement": "All 3 methods with a value have it lower the resistance, by 5% to 9%.", "in_r²SCAN": {"guest's_neighbours_within_1.25_times_its_shortest_bonds_A": {"Al": [2.61, 2.61, 2.66, 2.66, 2.66, 2.71, 2.71, 2.72, 2.72, 2.83, 2.83]}, "widening_over_the_clean_boundary_A": -0.34, "grains'_slide_from_the_start_A": 0.29, "largest_change_in_a_distance_under_3.5_A_from_the_start_A": 1.26, "guest's_Bader_charge_e": "left out, as the program doubted its basins"}, "notes_on_the_results": {"doubts": ["From its start at the searched site the grains slid by 0.3 Å, and neighbours' distances changed by up to 1.3 Å. So the boundary has changed its form, and the added resistance includes that.", "In r²SCAN and PBEsol and LAK this cell or the clean one lacks the second, refined self-consistent run, so their difference is less sure."]}}, {"guests_per_nm2": 2.56, "guests'_spacing_along_their_rows_and_between_those_A": [5.6, 6.9], "doubts": ["Some of these results are doubtful; see the notes after them."], "results": {"r²SCAN": {"specific_resistance_fOhm_m2": 0.339, "conductance_per_fOhm_m2": 0.9562, "perfect_crystal's_ballistic_conductance_per_fOhm_m2": 1.41, "percent_of_channels_reflected": 32.4, "program's_estimate_of_the_k_sum's_error_in_the_conductance_percent": 0.6}, "PBEsol": {"specific_resistance_fOhm_m2": 0.309, "conductance_per_fOhm_m2": 1.023, "perfect_crystal's_ballistic_conductance_per_fOhm_m2": 1.5, "percent_of_channels_reflected": 31.6, "program's_estimate_of_the_k_sum's_error_in_the_conductance_percent": 0.6}, "LAK": {"specific_resistance_fOhm_m2": 0.346, "conductance_per_fOhm_m2": 0.9367, "perfect_crystal's_ballistic_conductance_per_fOhm_m2": 1.39, "percent_of_channels_reflected": 32.4, "program's_estimate_of_the_k_sum's_error_in_the_conductance_percent": 0.5}}, "clean_boundary's_specific_resistance_fOhm_m2": {"r²SCAN": 0.339, "PBEsol": 0.296, "LAK": 0.351}, "added_resistance_fOhm_m2": {"r²SCAN": 0.0, "PBEsol": 0.014, "LAK": -0.005}, "added_as_percent_of_the_clean": {"r²SCAN": 0, "PBEsol": 5, "LAK": -1}, "agreement": "The change is within our margin of 3% in some of the methods.", "in_r²SCAN": {"guest's_neighbours_within_1.25_times_its_shortest_bonds_A": {"Al": [2.6, 2.6, 2.65, 2.65, 2.65, 2.72, 2.72, 2.74, 2.74, 2.82, 2.82]}, "widening_over_the_clean_boundary_A": -0.42, "grains'_slide_from_the_start_A": 0.37, "largest_change_in_a_distance_under_3.5_A_from_the_start_A": 1.3, "guest's_Bader_charge_e": "left out, as the program doubted its basins"}, "notes_on_the_results": {"doubts": ["From its start at the searched site the grains slid by 0.4 Å, and neighbours' distances changed by up to 1.3 Å. So the boundary has changed its form, and the added resistance includes that.", "In r²SCAN and PBEsol and LAK this cell or the clean one lacks the second, refined self-consistent run, so their difference is less sure."]}}, {"guests_per_nm2": 5.12, "guests'_spacing_along_their_rows_and_between_those_A": [2.8, 6.9], "doubts": ["Some of these results are doubtful; see the notes after them."], "results": {"r²SCAN": {"specific_resistance_fOhm_m2": 0.411, "conductance_per_fOhm_m2": 0.8941, "perfect_crystal's_ballistic_conductance_per_fOhm_m2": 1.41, "percent_of_channels_reflected": 36.8, "program's_estimate_of_the_k_sum's_error_in_the_conductance_percent": 0.6}, "PBEsol": {"specific_resistance_fOhm_m2": 0.376, "conductance_per_fOhm_m2": 0.9569, "perfect_crystal's_ballistic_conductance_per_fOhm_m2": 1.5, "percent_of_channels_reflected": 36.0, "program's_estimate_of_the_k_sum's_error_in_the_conductance_percent": 0.6}, "LAK": {"specific_resistance_fOhm_m2": 0.423, "conductance_per_fOhm_m2": 0.8732, "perfect_crystal's_ballistic_conductance_per_fOhm_m2": 1.39, "percent_of_channels_reflected": 37.0, "program's_estimate_of_the_k_sum's_error_in_the_conductance_percent": 0.6}}, "clean_boundary's_specific_resistance_fOhm_m2": {"r²SCAN": 0.339, "PBEsol": 0.296, "LAK": 0.351}, "added_resistance_fOhm_m2": {"r²SCAN": 0.073, "PBEsol": 0.08, "LAK": 0.073}, "added_as_percent_of_the_clean": {"r²SCAN": 21, "PBEsol": 27, "LAK": 21}, "agreement": "All 3 methods with a value have it raise the resistance, by 21% to 27%.", "in_r²SCAN": {"guest's_neighbours_within_1.25_times_its_shortest_bonds_A": {"Al": [2.55, 2.55, 2.56, 2.56, 2.65, 2.65, 2.69, 2.71, 2.71], "Cu": [2.82, 2.82]}, "widening_over_the_clean_boundary_A": -0.56, "grains'_slide_from_the_start_A": 0.15, "largest_change_in_a_distance_under_3.5_A_from_the_start_A": 0.46, "guest's_Bader_charge_e": "left out, as the program doubted its basins"}, "notes_on_the_results": {"doubts": ["In r²SCAN and PBEsol and LAK this cell or the clean one lacks the second, refined self-consistent run, so their difference is less sure."]}}], "the_boundary": {"about": "In r²SCAN, for the clean boundary in the periodic bicrystal. A bond joins atoms within 3.41 Å. An atom is disturbed if its neighbours lie, as a root mean square, over a tenth of the shortest bond from their places in either grain.", "lattice_constants_A": [3.995, 3.995, 3.995], "energy_J_m2": 0.508, "excess_volume_A3_per_A2": 0.34, "repeat's_area_A2": 19.5, "the_boundary's_plane_is": "no mirror or glide plane", "disturbed_atoms_per_nm2": 30.7, "net_bonds_missing_per_nm2": 15.4, "shortest_distances_A": {"bicrystal": {"Al–Al": 2.7}, "bulk": {"Al–Al": 2.82}}}, "structure_at_5.12_guests_per_nm2": {"guest's_place_among_the_atoms_between_counted_from_0": 13, "repeat_in_the_plane_A": [[2.8246, 0.0, 0.0], [0.0, 6.9189, 0.0]], "lower_crystal": {"fills_the_heights_below_A": 3.579, "vectors_A": [[-2.8246, 0.0, 0.0], [0.0, -6.9189, 0.0], [1.4123, -2.3063, 0.8154]], "atoms_A": [["Al", 0.691, 2.648, 6.433]]}, "atoms_between_A": [["Al", 2.104, 2.661, 3.99], ["Al", 0.691, 0.357, 4.804], ["Al", 2.103, 4.978, 5.621], ["Al", 0.691, 2.672, 6.429], ["Al", 2.103, 0.366, 7.281], ["Al", 0.691, 4.981, 8.057], ["Al", 2.103, 2.678, 8.862], ["Al", 0.691, 0.366, 9.768], ["Al", 2.103, 5.002, 10.497], ["Al", 0.691, 2.671, 11.269], ["Al", 2.103, 0.412, 12.361], ["Al", 0.69, 4.962, 12.898], ["Al", 0.69, 2.338, 13.941], ["Cu", 2.102, 4.354, 14.934], ["Al", 0.69, 6.648, 15.223], ["Al", 2.102, 2.013, 16.267], ["Al", 0.69, 4.359, 17.067], ["Al", 2.102, 6.654, 17.819], ["Al", 0.69, 2.064, 18.69], ["Al", 2.102, 4.382, 19.516], ["Al", 0.689, 6.682, 20.313], ["Al", 2.102, 2.067, 21.132], ["Al", 0.689, 4.362, 21.953], ["Al", 2.102, 6.66, 22.751]], "upper_crystal": {"fills_the_heights_above_A": 23.168, "vectors_A": [[2.8246, 0.0, 0.0], [0.0, 6.9189, 0.0], [-1.4123, 2.3063, 0.8154]], "atoms_A": [["Al", 2.101, 4.345, 19.498]]}}, "run_times": ["r²SCAN relaxation between two leads, in our DFT code, 2 runs (42 atoms): 13 to 35 s each on 16 vCPUs (AMD EPYC, AMD EPYC 9755).", "r²SCAN relaxation of a bicrystal and its third vector, in our DFT code (128 atoms): 85 s on 32 vCPUs (AMD EPYC 9755).", "r²SCAN relaxation of a bicrystal and its third vector, in our DFT code (128 atoms): 8 s on one H100.", "r²SCAN relaxation between two leads, in our DFT code, 2 runs (84 to 168 atoms): 39 to 116 s each on 32 vCPUs (AMD EPYC 9755).", "r²SCAN transmission in our DFT code, 2 runs (120 to 240 atoms): 91 to 216 s each on one H100.", "PBEsol transmission in our DFT code, 2 runs (120 to 240 atoms): 60 to 191 s each on one H100.", "LAK transmission in our DFT code, 2 runs (120 to 240 atoms): 119 to 273 s each on one H100.", "r²SCAN transmission in our DFT code, 2 runs (60 atoms): 1,098 to 1,719 s each on 16 vCPUs (Intel Xeon).", "PBEsol transmission in our DFT code, 2 runs (60 atoms): 610 to 1,000 s each on 16 vCPUs (Intel Xeon).", "LAK transmission in our DFT code, 2 runs (60 atoms): 1,064 to 3,472 s each on 16 vCPUs (Intel Xeon).", "r²SCAN relaxation of a bicrystal and its third vector, in our DFT code, 4 runs (32 to 64 atoms): 19 to 146 s each on 16 vCPUs (AMD EPYC, Intel Xeon)."]}